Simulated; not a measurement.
{"formula": "TlNO2", "space_group": "P3_121", "property": "spin–orbit splittings at the band edges", "method": {"name": "r²SCAN with spin–orbit coupling", "program": "dft", "known_error": "In our tests on 11 semiconductors with no atom heavier than tellurium, r²SCAN's split-off energies were typically 5% under the measured ones (in Carrier and Wei, arXiv:cond-mat/0403409), while its gaps are usually too narrow, and its spin splittings have had only one test against measurement (Sakano et al., arXiv:1205.3005)."}, "notes": ["The bands, and so the gap, were made self-consistent with spin–orbit coupling, with no atom moved.", "Coordinates of k are in the reciprocal axes of the conventional cell.", "The remaining notes are on the crystal's structure and ground state.", "The gap in r²SCAN is typically 20 to 30% too narrow, by our tests."], "values": {"r²SCAN_gap_without_the_coupling_eV": 1.86, "r²SCAN_gap_with_the_coupling_eV": 1.78, "valence_top_at": "near k = (0, 0, 0.25)", "conduction_bottom_at": "near k = (0, 0, 0.08)", "valence_spin_splitting_meV": 11, "conduction_spin_splitting_meV": 35, "conduction_spin_splitting_coefficient_α_eV_Å": 0.25}, "structure": {"cell": {"a": 5.564, "c": 7.343}, "sites": [["Tl", "3a", 0.2953, 0, "1/3"], ["N", "3b", 0.3103, 0, "5/6"], ["O", "6c", 0.123, 0.4933, 0.0475]], "relaxed_in": "r²SCAN", "starting_structure": "a calculated one from the Materials Project"}, "ground_state": {"method": "r²SCAN", "program": "dft", "energy_above_hull_meV_per_atom": 143, "magnetic_order": "none"}, "notes_on_the_results": {"notes": ["Without the coupling, neither edge is a threefold level that lies clear of the other bands, so no split-off energy is given.", "Spins at the valence edge: the band's two branches lie 11 meV apart, with their spins along [0 0 1]. The edge is a valley away from the k-points at which time reversal makes them meet, so it has no linear coefficient.", "Spins at the conduction edge: the band's two branches lie 35 meV apart. The edge lies 0.071 Å⁻¹ from Γ, where time reversal makes them meet, and 6.4 meV lower than the band there. Near Γ they part by 2αk, with a linear coefficient α of 0.25 eV Å along [0 0 1] and 0.16 across it. The spins point towards the point or away from it, in a radial pattern, one way where k lies along [0 0 1] and the other way where it lies across that. Their component along any one axis makes up at most 56% of their squared length, with each direction of k weighted by its splitting squared. Rashba's pattern makes up 0% of the spins' squared length, with the same weights."]}, "run_times": {"this_property": ["r²SCAN+SOC single point with band energies (12 atoms, 48 k-points, with a search for the band edges over many further k-points): 19 s on 16 vCPUs (AMD EPYC)."]}}